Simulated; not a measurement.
{"material": "amorphous Al₇₂Si₂₂Ba₆ oxide", "nominal_atomic_percent": {"Al": 27.91, "Ba": 2.33, "O": 61.24, "Si": 8.53}, "how_its_cells_were_made": "The learned potential PET-MAD-S 1.6 cooled 6 melts of about 100 atoms (starting temperature 3800 to 4300 K) at 84 to 95 K/ps, with its pressure corrected to DFT's, to 45% of their starting temperature, and then to 300 K in a few ps. VASP, in r²SCAN+rVV10 without spin, then relaxed each glass's atoms and volume at 0 K. Springs kept the hot anions from pairing. So fast a quench leaves more disorder than a real glass has, and the composition may really crystallise or unmix.", "cell": "Number 2 of 6. One cell's values scatter about the glass's.", "atoms_in_the_cell": {"Al": 28, "Ba": 3, "O": 61, "Si": 8}, "structure": {"method": "A learned potential's quench, last relaxed in r²SCAN+rVV10 by our DFT code.", "cubic_cell_side_angstrom": 10.739, "positions_angstrom": {"Al": [[3.97, 8.91, 8.64], [0.29, 9.58, 1.91], [4.63, 0.86, 2.4], [0.63, 6.2, 10.51], [1.84, 0.72, 3.64], [1.94, 9.98, 6.5], [2.79, 8.06, 0.64], [8.65, 5.79, 6.39], [0.14, 8.89, 4.91], [9.1, 3.6, 4.66], [5.32, 9.4, 1.04], [4.37, 0.41, 7.01], [9.8, 8.39, 10.01], [7.7, 6.46, 3.67], [0.86, 7.06, 7.47], [1.51, 1.36, 8.23], [9.45, 2.84, 7.47], [0.96, 3.49, 2.97], [4.0, 0.94, 10.0], [7.41, 1.86, 2.61], [1.38, 3.02, 5.88], [8.25, 9.49, 2.98], [7.79, 8.78, 6.14], [1.76, 6.81, 2.81], [1.32, 1.6, 0.63], [7.65, 4.88, 9.11], [8.2, 6.75, 0.81], [0.08, 5.72, 4.73]], "Ba": [[8.23, 0.81, 10.28], [5.28, 3.1, 4.91], [4.76, 5.17, 0.86]], "O": [[1.72, 8.53, 2.03], [7.78, 2.57, 4.15], [1.37, 10.23, 4.8], [0.57, 7.34, 4.14], [7.91, 6.05, 7.91], [4.56, 2.58, 9.87], [4.37, 4.53, 8.08], [9.21, 3.73, 9.02], [4.6, 10.66, 8.75], [8.02, 7.86, 10.03], [5.7, 2.18, 2.45], [0.54, 2.64, 7.45], [10.72, 2.1, 10.3], [2.74, 8.81, 9.84], [8.54, 3.85, 6.38], [2.42, 6.27, 7.48], [3.49, 1.04, 3.6], [2.24, 1.17, 9.85], [4.49, 5.86, 5.8], [9.43, 9.56, 6.11], [9.96, 6.99, 0.56], [5.42, 10.0, 2.81], [7.88, 0.24, 2.18], [9.97, 9.43, 3.37], [7.21, 5.52, 10.66], [2.79, 3.98, 6.07], [10.04, 4.44, 0.64], [8.98, 5.41, 4.48], [4.99, 8.22, 4.72], [10.4, 6.22, 6.47], [6.7, 3.48, 8.76], [9.39, 9.63, 8.79], [8.23, 5.43, 2.18], [9.02, 1.14, 7.51], [4.47, 7.91, 1.11], [1.0, 8.48, 6.48], [10.1, 9.65, 0.49], [6.42, 9.63, 10.45], [4.3, 0.18, 0.81], [0.05, 3.98, 5.27], [9.89, 3.38, 2.94], [1.32, 2.26, 4.26], [7.26, 9.56, 4.56], [3.42, 6.51, 3.4], [2.64, 1.06, 6.86], [7.84, 7.2, 5.42], [5.3, 7.8, 8.98], [1.09, 5.19, 3.26], [2.05, 6.41, 0.84], [1.1, 0.44, 2.0], [3.51, 9.4, 7.0], [5.08, 2.07, 7.27], [1.82, 2.97, 1.55], [5.98, 5.93, 3.68], [7.1, 9.11, 7.71], [0.63, 10.7, 7.62], [8.01, 2.86, 1.26], [0.32, 7.36, 9.13], [5.21, 0.09, 5.46], [0.94, 4.69, 9.59], [7.79, 7.84, 2.38]], "Si": [[4.68, 6.66, 4.38], [6.74, 8.52, 9.2], [5.61, 9.67, 4.43], [8.95, 4.05, 1.76], [10.52, 3.69, 10.02], [9.76, 10.43, 7.49], [5.17, 3.14, 8.47], [3.45, 5.21, 6.91]]}}, "density": {"method": "The volume that VASP's r²SCAN+rVV10 gave after the learned potential's quench.", "known_error": "It was 4% from the measured density (root mean square) in 45 oxide glasses and dense films.", "g_per_cm3": 3.18}, "thermal_conductivity": {"method": "Calculated by the harmonic theory of Allen and Feldman, in r²SCAN+rVV10 without spin, by our plane-wave PAW DFT code. That relaxed the cell's atoms again at its volume, to 0.003 eV/Å, and found its force constants by perturbation theory, at 500 eV and Γ. They were interpolated to 4×4×4 wavevectors, with the long-ranged forces of the Born charges. A mode's diffusivity sums its couplings to the others by the heat flux, and we gave that sum's delta function a Gaussian's standard deviation of 1.5 meV, which is four spacings of the lower half of the modes. The modes have Bose–Einstein statistics, and the structure is frozen at every temperature. Anharmonicity, the long free paths of sound waves, any electrons' heat and a film's interfaces are left out.", "known_error": "It usually reads low, and it failed its check on films. For about 55 bulk oxide glasses at room temperature, it gave a median 0.8 of the measured value, and 0.65 to 1.1 for eight in ten. About a quarter of those were measured as diffusivities, which we multiplied by our own heat capacities. For 19 oxide and nitride films the median was 0.8 too, but that range was 0.5 to 1.6, and it predicted the changes between one laboratory's films no better than assuming none. In–Zn and In–Ga–Zn oxides read 0.45 to 0.75, and no oxide of Hf or Zr could be checked. Other temperatures are nearly unchecked, and the cold values can be much lower still, as Si₃N₄'s was at 100 K.", "at_300_k_w_per_m_k": 1.13, "along_x_y_and_z_at_300_k_w_per_m_k": [1.04, 1.15, 1.19], "by_temperature_w_per_m_k": {"100 K": 0.47, "150 K": 0.717, "200 K": 0.899, "250 K": 1.03, "300 K": 1.13, "400 K": 1.26, "500 K": 1.33, "600 K": 1.37}}, "dielectric_response": {"method": "Perturbation theory in r²SCAN+rVV10 by our DFT code, on a shifted 2×2×2 mesh, with the ions' part from the harmonic modes at Γ. One soft mode can dominate that part in a cell.", "known_error": "These weren't themselves checked against measurements. In 356 oxide cells both constants were a median 2% above those of a method in VASP, whose static constant erred by about 25% against measured oxides. That one was 1.6 to 1.8 times too high for five of nine films with much La or Zr, and only 0.4 to 0.6 of the four highest measured constants, those of Nb₂O₅, SrTa₂O₆, LaLuO₃ and a bismuth borate.", "electronic_dielectric_constant": 2.68, "static_dielectric_constant": 7.94, "mean_born_charges_e": {"Al": 2.69, "Ba": 2.65, "O": -1.78, "Si": 3.2}}, "run_times": ["r²SCAN+rVV10 relaxation, perturbation theory with a field and Allen–Feldman sums in our DFT code (100 atoms): 360 s on 16 vCPUs (AMD EPYC)."]}